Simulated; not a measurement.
{"series": "Ions by the loss of Cl from MClI2, in the gas", "what_changes": "the central atom, M", "about": "These values are gathered from the members' own records, and the series may have further members that aren't given here. A pair of members is compared in the methods that have both. The methods disagree on it if two put it in opposite orders, each by more than any stated margin, and it's otherwise too close to tell if one is within that margin. Signs are counted likewise. A percentage is null where the mean size is within the margin. Agreement between methods doesn't show that they're right.", "quantities": [{"quantity": "the threshold at 0 K of dissociative attachment, with the electron on what is lost, in eV", "methods_and_checks": ["A threshold is the least energy that an electron has to bring for the parts at rest, with no barrier or resonance calculated, and a negative one means that the step gives out energy. Single points in PySCF, in a triple-zeta basis with diffuse functions (quadruple zeta for CCSD(T)), on ωB97X-D3(BJ) structures, with a shared spin–orbit shift and, unless the value is vertical, zero-point energy. A member may never have been made. Each ion has the lowest form that any start reached. Other isomers weren't searched for, and may lie lower. Thresholds of attachment aren't checked against measurements."], "members": [{"member": "e⁻ + BClI2 → BI2 + Cl⁻", "ωB97M-V": 1.47, "PBE0-D3(BJ)": 1.37, "r²SCAN-D4": 1.23, "B2GP-PLYP-D3(BJ)": 1.38, "CCSD(T)": 1.35}, {"member": "e⁻ + GaClI2 → GaI2 + Cl⁻", "ωB97M-V": 0.38, "PBE0-D3(BJ)": 0.39, "r²SCAN-D4": 0.35, "B2GP-PLYP-D3(BJ)": 0.43, "CCSD(T)": 0.48}, {"member": "e⁻ + InClI2 → InI2 + Cl⁻", "ωB97M-V": 0.05, "PBE0-D3(BJ)": 0.01, "r²SCAN-D4": -0.02, "B2GP-PLYP-D3(BJ)": 0.02, "CCSD(T)": 0.09}, {"member": "e⁻ + CClI2 → CI2 + Cl⁻", "ωB97M-V": -0.41, "PBE0-D3(BJ)": -0.23, "r²SCAN-D4": -0.37, "B2GP-PLYP-D3(BJ)": -0.4, "CCSD(T)": -0.55}, {"member": "e⁻ + SiClI2 → SiI2 + Cl⁻", "ωB97M-V": -0.71, "PBE0-D3(BJ)": -0.43, "r²SCAN-D4": -0.38, "B2GP-PLYP-D3(BJ)": -0.56, "CCSD(T)": -0.64}, {"member": "e⁻ + GeClI2 → GeI2 + Cl⁻", "ωB97M-V": -1.38, "PBE0-D3(BJ)": -1.22, "r²SCAN-D4": -1.19, "B2GP-PLYP-D3(BJ)": -1.32, "CCSD(T)": -1.36}, {"member": "e⁻ + SnClI2 → SnI2 + Cl⁻", "ωB97M-V": -1.45, "PBE0-D3(BJ)": -1.35, "r²SCAN-D4": -1.3, "B2GP-PLYP-D3(BJ)": -1.49, "CCSD(T)": -1.47}], "agreement": {"margin": 0.05, "all methods": {"on_each_member's_sign": {"agree": 6, "disagree": 0, "too_close_to_tell": 1}, "on_each_pair's_order": {"agree": 20, "disagree": 0, "too_close_to_tell": 1}}, "PBE0-D3(BJ) against ωB97M-V": {"on_each_member's_sign": {"agree": 6, "disagree": 0, "too_close_to_tell": 1}, "on_each_pair's_order": {"agree": 21, "disagree": 0}, "mean_difference": 0.0843, "mean_absolute_difference_as_percent_of_the_mean_size": 14.9, "mean_absolute_difference_in_changes_between_members_as_percent_of_their_mean_size": 13.3}, "r²SCAN-D4 against ωB97M-V": {"on_each_member's_sign": {"agree": 6, "disagree": 0, "too_close_to_tell": 1}, "on_each_pair's_order": {"agree": 20, "disagree": 0, "too_close_to_tell": 1}, "mean_difference": 0.0529, "mean_absolute_difference_as_percent_of_the_mean_size": 17.9, "mean_absolute_difference_in_changes_between_members_as_percent_of_their_mean_size": 18.5}, "B2GP-PLYP-D3(BJ) against ωB97M-V": {"on_each_member's_sign": {"agree": 6, "disagree": 0, "too_close_to_tell": 1}, "on_each_pair's_order": {"agree": 21, "disagree": 0}, "mean_difference": 0.0157, "mean_absolute_difference_as_percent_of_the_mean_size": 7.4, "mean_absolute_difference_in_changes_between_members_as_percent_of_their_mean_size": 7.7}, "CCSD(T) against ωB97M-V": {"on_each_member's_sign": {"agree": 6, "disagree": 0, "too_close_to_tell": 1}, "on_each_pair's_order": {"agree": 21, "disagree": 0}, "mean_difference": -0.00714, "mean_absolute_difference_as_percent_of_the_mean_size": 8.7, "mean_absolute_difference_in_changes_between_members_as_percent_of_their_mean_size": 8.9}}}, {"quantity": "the threshold at 0 K of dissociative ionisation, in eV", "methods_and_checks": ["A threshold is the least energy that an electron has to bring for the parts at rest, with no barrier or resonance calculated, and a negative one means that the step gives out energy. Single points in PySCF, in a triple-zeta basis with diffuse functions (quadruple zeta for CCSD(T)), on ωB97X-D3(BJ) structures, with a shared spin–orbit shift and, unless the value is vertical, zero-point energy. A member may never have been made. Each ion has the lowest form that any start reached. Other isomers weren't searched for, and may lie lower. The check that follows covers only the members that are marked as within it. On 16 measured thresholds of dissociative ionisation (of halomethanes, three hydrides and three carbonyls), ωB97M-V is off by a mean of 0.25 eV (2.1%), which passes the limit of 3% that was set beforehand, as do its trends."], "members": [{"member": "e⁻ + BClI2 → BI2⁺ + Cl + 2 e⁻", "ωB97M-V": 11.79, "PBE0-D3(BJ)": 11.78, "r²SCAN-D4": 11.71, "B2GP-PLYP-D3(BJ)": 11.61, "CCSD(T)": 11.67}, {"member": "e⁻ + GaClI2 → GaI2⁺ + Cl + 2 e⁻", "ωB97M-V": 11.38, "PBE0-D3(BJ)": 11.34, "r²SCAN-D4": 11.42, "B2GP-PLYP-D3(BJ)": 11.26, "CCSD(T)": 11.33}, {"member": "e⁻ + InClI2 → InI2⁺ + Cl + 2 e⁻", "ωB97M-V": 11.03, "PBE0-D3(BJ)": 10.94, "r²SCAN-D4": 11.04, "B2GP-PLYP-D3(BJ)": 10.86, "CCSD(T)": 10.98}, {"member": "e⁻ + CClI2 → CI2⁺ + Cl + 2 e⁻", "ωB97M-V": 11.36, "PBE0-D3(BJ)": 11.31, "r²SCAN-D4": 11.16, "B2GP-PLYP-D3(BJ)": 11.12, "CCSD(T)": 11.13}, {"member": "e⁻ + SiClI2 → SiI2⁺ + Cl + 2 e⁻", "ωB97M-V": 11.63, "PBE0-D3(BJ)": 11.66, "r²SCAN-D4": 11.66, "B2GP-PLYP-D3(BJ)": 11.54, "CCSD(T)": 11.56}, {"member": "e⁻ + GeClI2 → GeI2⁺ (rearranged) + Cl + 2 e⁻", "note": "GeI2⁺ has 1 new I–I contact at a bonding distance (3.13 Å). So this value isn't comparable with an intact ion's.", "ωB97M-V": 11.11, "PBE0-D3(BJ)": 11.11, "r²SCAN-D4": 11.22, "B2GP-PLYP-D3(BJ)": 11.03, "CCSD(T)": 11.09}, {"member": "e⁻ + SnClI2 → SnI2⁺ (rearranged) + Cl + 2 e⁻", "note": "SnI2⁺ has 1 new I–I contact at a bonding distance (3.15 Å). So this value isn't comparable with an intact ion's.", "ωB97M-V": 10.88, "PBE0-D3(BJ)": 10.8, "r²SCAN-D4": 10.92, "B2GP-PLYP-D3(BJ)": 10.67, "CCSD(T)": 10.81}], "agreement": {"margin": 0.05, "all methods": {"on_each_member's_sign": {"agree": 7, "disagree": 0}, "on_each_pair's_order": {"agree": 18, "disagree": 1, "too_close_to_tell": 2}}, "PBE0-D3(BJ) against ωB97M-V": {"on_each_member's_sign": {"agree": 7, "disagree": 0}, "on_each_pair's_order": {"agree": 20, "disagree": 0, "too_close_to_tell": 1}, "mean_difference": -0.0343, "mean_absolute_difference_as_percent_of_the_mean_size": 0.4, "mean_absolute_difference_in_changes_between_members_as_percent_of_their_mean_size": 13.3}, "r²SCAN-D4 against ωB97M-V": {"on_each_member's_sign": {"agree": 7, "disagree": 0}, "on_each_pair's_order": {"agree": 18, "disagree": 1, "too_close_to_tell": 2}, "mean_difference": -0.00714, "mean_absolute_difference_as_percent_of_the_mean_size": 0.6, "mean_absolute_difference_in_changes_between_members_as_percent_of_their_mean_size": 28.6}, "B2GP-PLYP-D3(BJ) against ωB97M-V": {"on_each_member's_sign": {"agree": 7, "disagree": 0}, "on_each_pair's_order": {"agree": 20, "disagree": 0, "too_close_to_tell": 1}, "mean_difference": -0.156, "mean_absolute_difference_as_percent_of_the_mean_size": 1.4, "mean_absolute_difference_in_changes_between_members_as_percent_of_their_mean_size": 18.6}, "CCSD(T) against ωB97M-V": {"on_each_member's_sign": {"agree": 7, "disagree": 0}, "on_each_pair's_order": {"agree": 19, "disagree": 0, "too_close_to_tell": 2}, "mean_difference": -0.0871, "mean_absolute_difference_as_percent_of_the_mean_size": 0.8, "mean_absolute_difference_in_changes_between_members_as_percent_of_their_mean_size": 18.8}}}, {"quantity": "the threshold at 0 K of dissociative attachment, with the electron on what remains, in eV", "methods_and_checks": ["A threshold is the least energy that an electron has to bring for the parts at rest, with no barrier or resonance calculated, and a negative one means that the step gives out energy. Single points in PySCF, in a triple-zeta basis with diffuse functions (quadruple zeta for CCSD(T)), on ωB97X-D3(BJ) structures, with a shared spin–orbit shift and, unless the value is vertical, zero-point energy. A member may never have been made. Each ion has the lowest form that any start reached. Other isomers weren't searched for, and may lie lower. Thresholds of attachment aren't checked against measurements."], "members": [{"member": "e⁻ + BClI2 → BI2⁻ + Cl", "ωB97M-V": 3.1, "PBE0-D3(BJ)": 3.17, "r²SCAN-D4": 3.13, "B2GP-PLYP-D3(BJ)": 3.14, "CCSD(T)": 2.91}, {"member": "e⁻ + GaClI2 → GaI2⁻ + Cl", "ωB97M-V": 0.75, "PBE0-D3(BJ)": 0.83, "r²SCAN-D4": 0.9, "B2GP-PLYP-D3(BJ)": 0.86, "CCSD(T)": 0.81}, {"member": "e⁻ + InClI2 → InI2⁻ + Cl", "ωB97M-V": 0.35, "PBE0-D3(BJ)": 0.34, "r²SCAN-D4": 0.38, "B2GP-PLYP-D3(BJ)": 0.26, "CCSD(T)": 0.29}, {"member": "e⁻ + CClI2 → CI2⁻ + Cl", "ωB97M-V": 0.97, "PBE0-D3(BJ)": 0.99, "r²SCAN-D4": 0.84, "B2GP-PLYP-D3(BJ)": 0.91, "CCSD(T)": 0.79}, {"member": "e⁻ + SiClI2 → SiI2⁻ + Cl", "ωB97M-V": 1.16, "PBE0-D3(BJ)": 1.22, "r²SCAN-D4": 1.29, "B2GP-PLYP-D3(BJ)": 1.21, "CCSD(T)": 1.1}, {"member": "e⁻ + GeClI2 → GeI2⁻ + Cl", "ωB97M-V": 0.3, "PBE0-D3(BJ)": 0.4, "r²SCAN-D4": 0.44, "B2GP-PLYP-D3(BJ)": 0.36, "CCSD(T)": 0.27}, {"member": "e⁻ + SnClI2 → SnI2⁻ + Cl", "ωB97M-V": 0.19, "PBE0-D3(BJ)": 0.26, "r²SCAN-D4": 0.32, "B2GP-PLYP-D3(BJ)": 0.17, "CCSD(T)": 0.14}], "agreement": {"margin": 0.05, "all methods": {"on_each_member's_sign": {"agree": 7, "disagree": 0}, "on_each_pair's_order": {"agree": 19, "disagree": 1, "too_close_to_tell": 1}}, "PBE0-D3(BJ) against ωB97M-V": {"on_each_member's_sign": {"agree": 7, "disagree": 0}, "on_each_pair's_order": {"agree": 20, "disagree": 0, "too_close_to_tell": 1}, "mean_difference": 0.0557, "mean_absolute_difference_as_percent_of_the_mean_size": 6.0, "mean_absolute_difference_in_changes_between_members_as_percent_of_their_mean_size": 4.2}, "r²SCAN-D4 against ωB97M-V": {"on_each_member's_sign": {"agree": 7, "disagree": 0}, "on_each_pair's_order": {"agree": 19, "disagree": 1, "too_close_to_tell": 1}, "mean_difference": 0.0686, "mean_absolute_difference_as_percent_of_the_mean_size": 10.9, "mean_absolute_difference_in_changes_between_members_as_percent_of_their_mean_size": 10.5}, "B2GP-PLYP-D3(BJ) against ωB97M-V": {"on_each_member's_sign": {"agree": 7, "disagree": 0}, "on_each_pair's_order": {"agree": 19, "disagree": 0, "too_close_to_tell": 2}, "mean_difference": 0.0129, "mean_absolute_difference_as_percent_of_the_mean_size": 6.3, "mean_absolute_difference_in_changes_between_members_as_percent_of_their_mean_size": 8.2}, "CCSD(T) against ωB97M-V": {"on_each_member's_sign": {"agree": 7, "disagree": 0}, "on_each_pair's_order": {"agree": 19, "disagree": 0, "too_close_to_tell": 2}, "mean_difference": -0.0729, "mean_absolute_difference_as_percent_of_the_mean_size": 9.2, "mean_absolute_difference_in_changes_between_members_as_percent_of_their_mean_size": 9.6}}}]}